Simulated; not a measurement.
{"property": "capture of carriers at a defect's level", "host": "monoclinic HfO₂", "formula": "HfO2", "space_group": "P2_1/c", "defect": "an interstitial Ir", "symbol": "Ir_i", "level": "(+3/+2)", "series": ["Capture at the levels of Ir_i in monoclinic HfO₂", "Capture at the (+3/+2) level of Ir_i in monoclinic HfO₂, alone and with a neighbouring defect", "Capture at the (+3/+2) level of interstitials in monoclinic HfO₂", "Capture at the (+3/+2) level of interstitial Ir, in several hosts"], "method": "Every value is calculated by DFT, and not measured, in our plane-wave PAW DFT code. Each is under its method's name: the screened hybrid HSE06; DD-r²SCAN, which is r²SCAN with a share of 1/ε∞ = 0.22 of unscreened exact exchange; the middle-range hybrid HISS; or plain r²SCAN, whose gap is too narrow. The cell has 144 sites, on r²SCAN's lattice, with one mean-value k-point and smooth cutoffs centred on 510 eV (HSE06 and HISS) and 570 eV (DD-r²SCAN and r²SCAN). Each charge's start came from a search of many sites, shapes and spins in r²SCAN and HSE06. HSE06 relaxed those starts. To find two states that a downhill path joins, one charge's structure is then given the other charge and relaxed. Each method relaxed both states at those spins, and followed each along the line through the minima, with closed shells kept unpolarised. Lower electronic states were searched for at both minima's structures, and not at the other points. The points take a looser SCF tolerance than the default, which moved a test's energy by under 0.2 meV. Where the carrier leaves its orbital on the defect, the difference of the two curves is extended as a straight line. Levels have Kumagai and Oba's correction (Phys. Rev. B 89, 195205), and count from that method's own band edges. The ions beyond the cell are added, as a second vibration that a point charge displaces, to the relaxation energies, Huang–Rhys factors, light, barriers and cross-sections. Cross-sections follow Alkauskas, Yan and Van de Walle (Phys. Rev. B 90, 075202), on each method's anharmonic curves. All take HSE06's electron–phonon coupling with the bands within 26 meV of the edge, uncorrected for the cell's charge, and a point charge's Sommerfeld factor at HSE06's harmonic mean mass. That analysis is by our own code. There is no spin–orbit coupling, dispersion term, vibrational entropy or narrowing of the gap by vibrations.", "lab_check": {"result": "This kind missed most of the marks that were set before it was compared with measurements. Only its levels passed. The figures are HSE06's, mostly for Si, Ge and GaN, and no gate oxide or silicon nitride was checked.", "levels": "Passed in HSE06 and DD-r²SCAN, and missed in the other two. 55 of 57 were found, and missed by 0.13 eV on average (10% of the gap), and by up to 0.67. DD-r²SCAN's missed by 0.13, HISS's by 0.18 and r²SCAN's by 0.28. Differences within a host missed by 0.14 eV, which is 90% of their mean size, though those over 0.2 eV had the right sign in 93% of pairs. The only three in oxides (Ga₂O₃ and ZnO) were all about 0.4 eV too shallow (34 to 71% of their depth). HSE06's gaps of GaN and AlN are 8% too narrow, and the other hybrids' 5 to 16% too wide. Oxides' gaps may be further off.", "relaxation_energies": "Missed. 20 were too large by 0.17 eV on average (53% of the measured mean), as an offset and not a factor, and the other hybrids' were larger still. In GaN about 0.07 eV of that comes from how the measured ones are defined. Changes within a host were good to 28%, and those over 0.1 eV had the right sign in 96% of pairs. Ten phonon energies were 37% too low, largely as they leave out the ions beyond the cell.", "light": "Missed. All 16 energies were too low, by 0.45 eV on average (17%; DD-r²SCAN's missed by 12% and HISS's by 11%) and by up to 1.3 in ZnO, though changes over 0.2 eV within a host all had the right sign. Ten widths in GaN were within 11% on average, but their order was unreliable.", "cross_sections": "Missed badly. 30 of 44 got a value. The 16 that release under three times their relaxation energy were off by a median factor of 10, and by up to 10⁵. The other 14 were off by a median factor of about 6,000, and by up to 10¹⁰ or more, nearly all too low, as were all 7 at attractive centres.", "barriers": "Missed. The cross-sections' own had a value for only 11, which missed by 0.02 eV on average, or as much as their size. Of the 16 classical barriers on the curves, 8 were under 0.1 eV, and the rest were 0.12 to 2.3 eV. So a high barrier or a small cross-section here doesn't show that the real capture is slow."}, "known_error": "A random sample, of 69 levels of 25 defects, was repeated in HSE06 in a cell about twice as large, at one k-point. In gaps over 2 eV the levels moved by 0.3% of the gap on average, the relaxation energies by 1.5% of their mean and the barriers by 5% of theirs. In narrower gaps those were 1.3%, 7% and 27%, the last mostly in a few cases. Cross-sections typically moved under twofold, but at worst by over 10⁵ (in Ge). By the later, fuller set of those repeats, about one in nine distances between the minima, and one in seven Huang–Rhys factors, moved by 10% or more. Searching 26 crossings in all coordinates changed their barriers by about 20% of their mean, and lowered 5 by over 0.1 eV. In a small cell, VASP's HSE06 repeated 172 sums of the two relaxation energies to 0.3% of their mean in the wider gaps, and to 0.5% in the narrower. In one more it ended in another electronic state, and was 55% higher. A barrier that rests on an extended curve is rough. Searching 47 defects again, with three times the random moves, found a state that was over 0.1 eV lower at 5 of their 154 stable charges (3%), all in oxides.", "definitions": "Q is the mass-weighted distance along the straight line from the higher charge's minimum (x = 0) to the lower's (x = 1). A charge's relaxation energy is its energy at the other's structure above its own minimum. Its phonon energy is from the cell's curvature along Q about that minimum, and its Huang–Rhys factor counts the phonons in its relaxation. A barrier on the curves is the least classical energy at which the two states meet, with the carrier at its band's edge. Tunnelling or a crossing off the line can make a real activation energy far lower, and a repulsive centre's field adds to it. Marcus's is (released − λ)²/4λ, for the mean relaxation energy λ, where the two are within twofold. A capture is inverted if it releases more than the final charge's relaxation energy. Light's energies are vertical ones, between the level and that band's edge. They're given where they lie in the gap and both charges keep the carrier on the defect, and don't show that it glows. A width is at half height, for a Gaussian. It takes one vibration along the line for all those in the cell, and so is narrower than they would give wherever soft and stiff ones both take part. A cross-section is for direct capture by many phonons alone, into one final structure, and is the coefficient over √(3kT/m), with the density-of-states mass. It leaves out capture through excited or hydrogen-like states, other vibrations, Auger capture and light, so a real one can be far larger. The carrier is taken to be in its band, though many oxides trap holes by themselves. A host's atom between the sites, with an empty site beside it, has sometimes just swung aside by about 1 Å, with its bonds whole. A small v is a vacancy.", "notes_with_values_in_HSE06_unless_they_name_another_method": ["In this host HSE06 traps a hole with no defect, about 0.11 eV from its band's edge. So a defect binds one only by as much as its level is deeper than that.", "Some of these results are doubtful; see the notes after them."], "band_gap_eV": {"HSE06": 5.72, "DD-r²SCAN": 6.58, "HISS": 6.58, "r²SCAN": 4.59}, "level_above_valence_band_eV": {"HSE06": 1.93, "DD-r²SCAN": 2.22, "HISS": 2.44, "r²SCAN": 1.14}, "distance_between_the_minima_u½Å": {"HSE06": 4.37, "DD-r²SCAN": 4.4, "HISS": 4.45, "r²SCAN": 4.22}, "longest_move_of_an_atom_Å": {"HSE06": 0.52, "DD-r²SCAN": 0.52, "HISS": 0.53, "r²SCAN": 0.5}, "part_of_each_relaxation_energy_from_ions_beyond_the_cell_eV": 0.28, "states": [{"charge": 3, "net_spin_μB": 0, "structure_in_HSE06": "One Ir lies between the sites, with 6 O at 2.02 to 2.14 Å and 2 Hf at 2.60 Å.", "relaxation_energy_eV": {"HSE06": 1.88, "DD-r²SCAN": 1.98, "HISS": 2.08, "r²SCAN": 1.6}, "phonon_energy_meV": {"HSE06": 38, "DD-r²SCAN": 38, "HISS": 39, "r²SCAN": 35}, "Huang_Rhys_factor": {"HSE06": 46.0, "DD-r²SCAN": 48.0, "HISS": 49.0, "r²SCAN": 40.0}}, {"charge": 2, "net_spin_μB": 1, "structure_in_HSE06": "One Ir lies between the sites, with 4 O at 2.01 to 2.02 Å and 2 Hf at 2.58 Å.", "relaxation_energy_eV": {"HSE06": 2.55, "DD-r²SCAN": 2.67, "HISS": 2.79, "r²SCAN": 2.36}, "phonon_energy_meV": {"HSE06": 37, "DD-r²SCAN": 38, "HISS": 38, "r²SCAN": 37}, "Huang_Rhys_factor": {"HSE06": 65.0, "DD-r²SCAN": 67.0, "HISS": 69.0, "r²SCAN": 60.0}}], "electron_capture": {"reaction": "Ir_i(+3) + e⁻ → Ir_i(+2)", "centre": "attractive", "energy_released_eV": {"HSE06": 3.79, "DD-r²SCAN": 4.36, "HISS": 4.13, "r²SCAN": 3.45}, "barrier_rests_on_an_extended_curve_in": "HSE06, DD-r²SCAN, HISS and r²SCAN", "Marcus's_barrier_eV": {"HSE06": 0.28, "DD-r²SCAN": 0.45, "HISS": 0.3, "r²SCAN": 0.27}, "emitted_light_eV": {"HSE06": 1.24, "DD-r²SCAN": 1.69, "HISS": 1.34, "r²SCAN": 1.09}, "its_width_at_0_K_eV": {"HSE06": 0.66, "DD-r²SCAN": 0.69, "HISS": 0.71, "r²SCAN": 0.64}, "absorbed_light_that_frees_the_carrier_eV": {"HSE06": 5.67, "DD-r²SCAN": 6.33, "HISS": 6.21}, "doubts_on_the_cross_section": "The coupling along the line is very weak, as it is where symmetry forbids it, so other vibrations, or a band just past the edge, may carry the capture. An attractive centre often captures much faster through its hydrogen-like states.", "direct_multiphonon_cross_section_at_300_K_cm²": {"HSE06": 2.2e-20, "DD-r²SCAN": 3.3e-22, "HISS": 1.7e-20, "r²SCAN": 5.9e-20}, "its_range_among_the_hybrids_in_decades": 1.8, "in_HSE06": {"coupling_eV_per_u½Å": 0.0001, "coupling_taken_at": "Ir_i(+2)", "Sommerfeld_factor_at_300_K": 31.0, "coefficient_at_300_K_cm³_per_s": 2e-13, "cross_section_cm²": {"150 K": 1.2e-20, "450 K": 4.5e-20}, "its_activation_energy_near_300_K_eV": 0.04}}, "hole_capture": {"reaction": "Ir_i(+2) + h⁺ → Ir_i(+3)", "centre": "repulsive", "energy_released_eV": {"HSE06": 1.93, "DD-r²SCAN": 2.22, "HISS": 2.44, "r²SCAN": 1.14}, "barrier_rests_on_an_extended_curve_in": "DD-r²SCAN", "barrier_on_the_curves_eV": {"HSE06": 0.0, "DD-r²SCAN": 0.02, "HISS": 0.05, "r²SCAN": 0.07}, "Marcus's_barrier_eV": {"HSE06": 0.01, "DD-r²SCAN": 0.0, "HISS": 0.0, "r²SCAN": 0.09}, "emitted_light_eV": {"DD-r²SCAN": 0.25, "HISS": 0.36}, "absorbed_light_that_frees_the_carrier_eV": {"HSE06": 4.48, "DD-r²SCAN": 4.89, "HISS": 5.23, "r²SCAN": 3.5}, "doubts_on_the_cross_section": "A point charge overstates the repulsion of so heavy or weakly screened a carrier.", "direct_multiphonon_cross_section_at_300_K_cm²": {"HSE06": 3e-19, "DD-r²SCAN": 1.7e-19, "HISS": 8.3e-20, "r²SCAN": 2.5e-20}, "its_range_among_the_hybrids_in_decades": 0.6, "in_HSE06": {"coupling_eV_per_u½Å": 0.023, "coupling_taken_at": "Ir_i(+3)", "Sommerfeld_factor_at_300_K": 6.9e-06, "coefficient_at_300_K_cm³_per_s": 2e-12, "cross_section_cm²": {"150 K": 8.9e-21, "450 K": 1.5e-18}, "its_activation_energy_near_300_K_eV": 0.11}}, "agreement_between_methods": {"the_level_lies": {"in the gap's lower half": "HSE06, DD-r²SCAN, HISS and r²SCAN"}, "the_lower_barrier_on_the_curves_is": {"the hole's": "HSE06, DD-r²SCAN, HISS and r²SCAN"}, "the_electron's_capture_is": {"inverted": "HSE06, DD-r²SCAN, HISS and r²SCAN"}, "the_hole's_capture_is": {"inverted": "HSE06, DD-r²SCAN and HISS", "not inverted": "r²SCAN"}, "range_of_λ_among_the_hybrids_as_percent_of_its_mean": 9}, "atoms_in_HSE06": {"orbital_that_takes_the_carrier": "By Löwdin's projections at x = 0.4 and one k-point, which can make like atoms differ, it has 59% on Ir1 (mostly d), 12% on O5 (mostly p) and 12% on O6 (mostly p), and 2% on the half of the atoms that is furthest from the defect.", "bonds_and_near_distances_that_change_most_Å_from_+3_to_+2": ["O5–Hf4 2.769 → 2.189", "O6–Hf3 2.768 → 2.189", "O5–Ir1 2.137 → 2.640", "O6–Ir1 2.138 → 2.640", "O7–Hf6 2.164 → 2.061", "O8–Hf5 2.164 → 2.061"], "columns": "atom | place at x = 0, in Å from the defect's middle | move to x = 1, in Å | moments at x = 0 and 1, in μB | Bader charges likewise", "nearest_atoms": ["Ir1 | 0.00 0.00 0.00 | 0.00 0.00 0.00 | 0.00 0.75 | 1.28 0.89", "O1 | 0.00 0.86 -1.82 | 0.05 0.04 0.01 | 0.00 0.00 | -1.26 -1.28", "O2 | 0.00 -0.86 1.82 | -0.05 -0.04 -0.01 | 0.00 0.00 | -1.26 -1.28", "O3 | 0.56 -1.73 -0.89 | -0.04 0.00 0.01 | 0.00 0.01 | -1.26 -1.27", "O4 | -0.56 1.73 0.89 | 0.04 0.00 -0.01 | 0.00 0.01 | -1.26 -1.27", "O5 | -1.88 -1.02 0.01 | -0.44 -0.24 0.13 | 0.00 0.08 | -1.29 -1.38", "O6 | 1.88 1.02 -0.01 | 0.44 0.24 -0.13 | 0.00 0.08 | -1.29 -1.38", "Hf1 | -1.90 0.26 1.75 | -0.02 -0.04 -0.04 | 0.00 0.01 | 2.70 2.69", "Hf2 | 1.90 -0.26 -1.75 | 0.02 0.04 0.04 | 0.00 0.01 | 2.70 2.69", "Hf3 | 3.97 2.44 -1.14 | -0.05 -0.04 0.04 | 0.00 0.01 | 2.76 2.77", "Hf4 | -3.97 -2.44 1.14 | 0.05 0.04 -0.04 | 0.00 0.01 | 2.76 2.77", "O7 | -4.48 -1.72 -0.74 | -0.14 -0.01 -0.06 | 0.00 0.00 | -1.37 -1.36", "O8 | 4.48 1.72 0.74 | 0.14 0.01 0.06 | 0.00 0.00 | -1.37 -1.36", "Hf5 | 6.34 2.78 1.08 | 0.02 0.02 0.01 | 0.00 0.00 | 2.79 2.78", "Hf6 | -6.34 -2.78 -1.08 | -0.02 -0.02 -0.01 | 0.00 0.00 | 2.79 2.78"]}, "curves_in_HSE06": {"columns": "x | Q in u½Å | the cell's energy in eV above its own minimum, of Ir_i(+3) | of Ir_i(+2). Brackets mark a point that the curve leaves out, as one charge's electrons are changing their state there or before it, and a dash one that wasn't obtained.", "points": ["-0.68 | -2.97 | 2.656 | –", "-0.54 | -2.35 | 1.449 | –", "-0.38 | -1.67 | 0.641 | (4.041)", "-0.24 | -1.04 | 0.217 | (3.368)", "0.00 | 0.00 | 0.000 | 2.268", "0.20 | 0.87 | 0.107 | 1.473", "0.40 | 1.75 | 0.371 | 0.852", "0.60 | 2.62 | 0.732 | 0.399", "0.80 | 3.49 | 1.159 | 0.108", "1.00 | 4.37 | 1.598 | 0.000", "1.23 | 5.38 | 2.135 | 0.194", "1.40 | 6.11 | 2.712 | 0.592", "1.63 | 7.09 | (4.119) | 1.736", "1.72 | 7.53 | – | 2.640"]}, "host_crystal": {"primitive_cell_Å": ["5.1136 0.0000 -0.0068", "0.0000 5.1816 0.0000", "-0.8647 0.0000 5.2237"], "supercell_matrix": [[-1, 2, -1], [1, 2, 1], [2, -1, -1]], "nearest_image_Å": 12.4, "means_over_directions_in_r²SCAN": {"optical_permittivity": 4.55, "static_permittivity": 17.6, "mean_longitudinal_optical_phonon_meV": 83}, "masses_of_one_band_and_valley_in_HSE06": {"electron": {"density_of_states": 1.6, "harmonic_mean": 1.3}, "hole": {"density_of_states": 3.1, "harmonic_mean": 2.7}}}, "notes_on_the_results": {"notes_with_values_in_HSE06_unless_they_name_another_method": ["At the other charge's structure Ir_i(+3) has a lower electronic state than the one whose values are given: by 0.53 eV in HSE06 (net spin 2 μB), 0.73 eV in DD-r²SCAN (net spin 2 μB), 0.63 eV in HISS (net spin 2 μB) and 0.53 eV in r²SCAN (net spin 2 μB).", "In HISS the charge correction of Ir_i(+3) is large or fits poorly, so the level is less sure."]}, "run_times": ["HSE06 relaxation and search for lower electronic states in our DFT code, 3 runs (145 atoms): 29 to 52 s each on one H200.", "HSE06 in our DFT code: both charges' relaxations, the points of both curves, and the searches for lower electronic states (145 atoms): 375 s on one H200.", "HSE06 relaxation of the perfect supercell, and band edges in the primitive cell, in our DFT code (144 atoms): 19 s on one H200.", "HSE06 electron–phonon couplings with the band edges in our DFT code (145 atoms): 167 s on one H200.", "DD-r²SCAN in our DFT code: both charges' relaxations, the points of both curves, and the searches for lower electronic states (145 atoms): 376 s on one H200.", "DD-r²SCAN relaxation of the perfect supercell, and band edges in the primitive cell, in our DFT code (144 atoms): 26 s on one H200.", "HISS in our DFT code: both charges' relaxations, the points of both curves, and the searches for lower electronic states (145 atoms): 413 s on one H200.", "HISS relaxation of the perfect supercell, and band edges in the primitive cell, in our DFT code (144 atoms): 49 s on one H200.", "r²SCAN in our DFT code: both charges' relaxations, the points of both curves, and the searches for lower electronic states (145 atoms): 1,316 s on 32 vCPUs (Intel Xeon).", "r²SCAN relaxation of the perfect supercell, and band edges in the primitive cell, in our DFT code (144 atoms): 21 s on 32 vCPUs (AMD EPYC)."]}